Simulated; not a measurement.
{"formula": "Tl2SnTeSe5", "space_group": "Cmc2_1", "property": "Mössbauer parameters", "of": {"nucleus": "119Sn"}, "method": {"name": "r²SCAN+rVV10", "program": "dft", "known_error": "In our tests its isomer shifts missed 27 measured ones by 0.12 mm/s on average, and its splittings were typically a quarter off, and too large for tin(II)."}, "notes": ["The parameters are for atoms at rest. Velocities are for the γ ray of 23.87 keV. The splitting has the sign of eQVzz, for the excited level's tabulated quadrupole moment Q of −132 mb (Stone, IAEA, INDC(NDS)-0833, 2021).", "The isomer shift is against CaSnO₃ or SnO₂, from the density at the nucleus by a straight line that is fitted to the measured shifts of 27 sites. How well it ranks similar crystals hasn't been tested.", "Spin–orbit coupling is left out, which can move the gradients at and beside Tl, Sn and Te. In our tests it moved some heavy elements' by next to nothing, and Bi's in Bi₂Se₃ by over half.", "The remaining notes are on the crystal's structure and ground state.", "The ground state's band edges weren't searched for again with spin–orbit coupling, so its gap with that may be too wide. The ground state's two gaps alone don't show whether spin–orbit coupling has inverted the bands."], "caution": "The crystal's structure or ground state is in some doubt; see the notes after the results.", "structure": {"cell": {"a": 4.07, "b": 18.999, "c": 13.486}, "sites": [["Tl", "4a", 0, 0.1141, 0], ["Tl", "4a", 0, 0.1338, 0.369], ["Sn", "4a", 0, 0.4408, 0.2587], ["Te", "4a", 0, 0.2221, 0.656], ["Se", "4a", 0, 0.0404, 0.6402], ["Se", "4a", 0, 0.2878, 0.0211], ["Se", "4a", 0, 0.3126, 0.3169], ["Se", "4a", 0, 0.3516, 0.6833], ["Se", "4a", 0, 0.4865, 0.9112]], "relaxed_in": "r²SCAN+rVV10", "starting_structure": "a calculated one from the Alexandria database"}, "values": {"sites": {"Sn": {"isomer_shift_mm_per_s": 1.64, "quadrupole_splitting_mm_per_s": 0.75, "Vzz_1e21_V_per_m2": -8.76, "asymmetry": 0.44, "Vzz_axis": "towards a neighbouring Se"}}}, "ground_state": {"method": "r²SCAN+rVV10", "program": "dft", "energy_above_hull_meV_per_atom": 11, "magnetic_order": "none"}, "notes_on_the_results": {"notes": ["By Löwdin's projections, Sn's valence shell holds 1.28 s and 2.07 p electrons, of which the p orbital along the axis of Vzz holds 0.71 electrons, and the two across it 0.68 each on average. These counts move charge from anions to cations, so they compare only between sites with like neighbours, and to about 0.03 electron. In our tests an imbalance of under 0.2 electron followed the gradient poorly. In a few test crystals an s electron was worth about +3.6 mm/s of shift, and a p electron −0.4.", "The remaining notes are on the crystal's structure and ground state.", "In r²SCAN+rVV10, a gap as narrow as this crystal's is often half the real one, or less."]}, "run_times": {"this_property": ["r²SCAN+rVV10 single point with electric field gradients (18 atoms, 80 k-points): 32 s on 16 vCPUs (Intel Xeon).", "r²SCAN+rVV10 single point (18 atoms, 80 k-points): 64 s on 16 vCPUs (Intel Xeon).", "Together these used 26 vCPU-minutes."]}}